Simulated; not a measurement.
{"formula": "Ba7Bi2AsO2", "space_group": "I4/mmm", "property": "electric field gradients and quadrupole couplings", "method": {"name": "r²SCAN+rVV10", "program": "dft", "known_error": "In our tests on 74 crystals, 83 quadrupole couplings of various elements lay typically 10% from the measured ones, and within 25% four times in five, though small ones can be far off."}, "notes": ["The gradients are for atoms at rest. Vzz is the tensor's principal value of largest size. A coupling is the size of eQVzz/h, for the isotope's tabulated quadrupole moment Q (Stone, IAEA, INDC(NDS)-0833, 2021, and for Bi arXiv:2503.19488). A site's number counts its element's sites in the structure's order. The gradients are calculated with harder PAW data than usual, which can change the gradients at elements other than Bi by about a tenth.", "Spin–orbit coupling is left out, which can move the gradients at and beside Bi. In our tests it moved some heavy elements' by next to nothing, and Bi's in Bi₂Se₃ by over half.", "At Ba1, Ba2, Ba3, As and O, a coarser mesh of k-points may change the gradient by up to a quarter, or by 0.04 × 10²¹ V/m² where it is small."], "structure": {"cell": {"a": 5.301, "c": 28.713}, "sites": [["Ba", "2a", 0, 0, 0], ["Ba", "4e", 0, 0, 0.1986], ["Ba", "8g", 0, 0.5, 0.0915], ["Bi", "4e", 0, 0, 0.3222], ["As", "2b", 0, 0, 0.5], ["O", "4e", 0, 0, 0.0928]], "relaxed_in": "r²SCAN+rVV10", "starting_structure": "a calculated one from the Alexandria database"}, "values": {"sites": {"Ba1": {"Vzz_1e21_V_per_m2": -19.1, "asymmetry": 0.0, "isotope": "137Ba", "quadrupole_coupling_size_MHz": 109, "highest_NQR_line_MHz": 54.5}, "Ba2": {"Vzz_1e21_V_per_m2": -2.39, "asymmetry": 0.0, "isotope": "137Ba", "quadrupole_coupling_size_MHz": 13.6, "highest_NQR_line_MHz": 6.82}, "Ba3": {"Vzz_1e21_V_per_m2": -17.9, "asymmetry": 0.05, "isotope": "137Ba", "quadrupole_coupling_size_MHz": 102, "highest_NQR_line_MHz": 51.1}, "Bi": {"Vzz_1e21_V_per_m2": -11.0, "asymmetry": 0.0, "Vzz_axis": "along c (towards a neighbouring Ba)", "isotope": "209Bi", "quadrupole_coupling_size_MHz": 112, "highest_NQR_line_MHz": 18.7}, "As": {"Vzz_1e21_V_per_m2": -2.54, "asymmetry": 0.0, "isotope": "75As", "quadrupole_coupling_size_MHz": 19.1, "highest_NQR_line_MHz": 9.54}, "O": {"Vzz_1e21_V_per_m2": 2.18, "asymmetry": 0.0, "isotope": "17O", "quadrupole_coupling_size_MHz": 1.35, "highest_NQR_line_MHz": 0.404}}}, "ground_state": {"method": "r²SCAN+rVV10", "program": "dft", "energy_above_hull_meV_per_atom": 51, "magnetic_order": "none"}, "notes_on_the_results": {"notes": ["By Löwdin's projections, Bi's p orbital along the axis of Vzz holds 1.32 electrons, and the two across it 1.30 each on average. These counts move charge from anions to cations, so they compare only between sites with like neighbours, and to about 0.03 electron. In our tests an imbalance of under 0.2 electron followed the gradient poorly.", "The remaining notes are on the crystal's structure and ground state.", "The ground state's Fermi level lies about 0.7 eV above a gap of about 0.8 eV, with 1 electron between them for every 12 atoms."]}, "run_times": {"this_property": ["r²SCAN+rVV10 single point with electric field gradients, 2 runs (12 atoms, 800 eV cutoff): 30 s (256 k-points) and 47 s (576 k-points) on 16 vCPUs.", "r²SCAN+rVV10 single point (12 atoms, 256 k-points): 18 s on 16 vCPUs (Intel Xeon).", "Together these used 25 vCPU-minutes."]}}